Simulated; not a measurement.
{"formula": "ScRu2Sn", "space_group": "Fm-3m", "property": "Bader charges", "method": {"name": "r²SCAN, with Bader's analysis of the density", "program": "our DFT code", "known_error": "In our tests on over 100 crystals, our DFT code's and VASP's mean charges of an element differed by 0.01 e in the median, and by about 0.3 e at most, in perchlorates, where our DFT code's match a calculation with all the electrons."}, "notes": ["A Bader charge is not an oxidation state: in a salt it's usually smaller, and in an alloy it also counts how the atoms share the space.", "Our own script averages the atoms' charges, and gives any maximum of the density on a bond between two like atoms of a non-metal or metalloid to those atoms.", "Electrons between the atoms, as in an electride, count as an atom's unless the density has a maximum there.", "The values leave out spin–orbit coupling."], "structure": {"cell": {"a": 6.381}, "sites": [["Sc", "4a", 0, 0, 0], ["Ru", "8c", 0.25, 0.25, 0.25], ["Sn", "4b", 0.5, 0.5, 0.5]], "relaxed_in": "r²SCAN", "starting_structure": "a calculated one from the Materials Project"}, "values": {"mean_charges_e": {"Sc": 1.55, "Ru": -0.94, "Sn": 0.33}, "mean_basin_volumes_Å3": {"Sc": 9.6, "Ru": 19.3, "Sn": 16.8}}, "ground_state": {"method": "r²SCAN", "program": "our DFT code", "energy_above_hull_meV_per_atom": 0, "magnetic_order": "none"}, "run_times": {"this_property": ["Our DFT code, r²SCAN single point with Bader charges (4 atoms, 15×15×15 k-mesh): 10 s on 4 vCPUs (AMD EPYC)."]}}